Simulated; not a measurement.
{"formula": "Sr2MgBiSb", "space_group": "Cmc2_1", "property": "point defect", "of": {"defect": "Sr on Mg's site"}, "method": {"name": "r²SCAN+rVV10 supercell at one k-point, searched from several starting structures in PBEsol, corrected for its size, and set against HSE06's band edges", "program": "VASP 6.6.1, with our DFT code for the band edges and the permittivity, and pydefect 0.10.1 for the correction"}, "notes": ["Charges from +2 to −2 were calculated, in a supercell of 50 atoms whose images lie 12.2 Å apart. There, at one mean-value k-point, away from Γ, VASP relaxed 15 defect structures with PBEsol, and then, with r²SCAN+rVV10, the best at each charge that the defect held. A relaxation stops, often at its first step in the second functional, once it is predicted to gain under 4 meV more in the first or 8 meV in the second, and that gain is counted. One that runs out of steps may have up to 50 meV left. The size correction (after Kumagai and Oba) uses a static permittivity of 14.9 to 15.8 by axis.", "An electron that might trap itself beside it wasn't sought. Only the nearest neighbours are listed, so longer bonds may be left out.", "The remaining notes are on the crystal's structure and ground state.", "Without spin–orbit coupling, the gap in r²SCAN+rVV10 of a compound of Pb, Bi or Po can be far wider than the real one, as it is in PbTe and Bi₂Te₃.", "With spin–orbit coupling a gap in r²SCAN+rVV10 is usually too narrow, so it needn't be nearer the real one than the gap without."], "structure": {"cell": {"a": 4.822, "b": 18.128, "c": 7.845}, "sites": [["Sr", "4a", 0, 0.0262, 0], ["Sr", "4a", 0, 0.1993, 0.3149], ["Mg", "4a", 0, 0.4051, 0.1557], ["Bi", "4a", 0, 0.173, 0.7501], ["Sb", "4a", 0, 0.4371, 0.7875]], "relaxed_in": "r²SCAN+rVV10", "starting_structure": "a calculated one from the Open Quantum Materials Database"}, "values": {"host_band_gap_eV": 1.18, "stable_charges": [0], "transition_levels": [], "formation_energy_with_fermi_level_at_valence_band_top_eV": {"0": 0.83}, "formation_energy_with_fermi_level_in_mid_gap_eV": 0.83, "growth_for_these_energies": {"favours_the_defect": "most", "chemical_potentials_from_elements_at_0_K_eV": {"Sr": -0.73, "Mg": 0.0}, "in_equilibrium_with": ["solid Sr₂MgSb₂ from OQMD", "solid Sr₃Bi₂ (structure by analogy)"]}, "opposite_growth": {"chemical_potentials_from_elements_at_0_K_eV": {"Sr": -0.96, "Mg": 0.0}, "in_equilibrium_with": ["solid Sr₂MgBi₂ from OQMD", "solid SrMg₂Sb₂ from the Materials Project"], "adds_to_formation_energy_eV": 0.22}}, "ground_state": {"method": "r²SCAN+rVV10", "program": "our DFT code", "energy_above_hull_meV_per_atom": 0, "magnetic_order": "none"}, "notes_on_the_results": {"notes": ["Aligned by the mean electrostatic potential, HSE06's valence-band top lies 0.15 eV below r²SCAN+rVV10's, and its conduction-band bottom 0.04 eV above r²SCAN+rVV10's, whose gap is 0.98 eV with the supercell's settings. These values leave out spin–orbit coupling, which narrows the ground state's gap by 0.34 eV. Unless it is said below, a deep level stays put while those edges move, so its depth changes by that edge's shift.", "The defect is neutral at every Fermi level, with no level in the gap.", "At a charge of 0, it has 2 Bi at 3.12 Å, 2 Sb at 3.17 to 3.24 Å and 2 Sr at 3.68 Å, where Mg had 2 Bi at 2.89 Å, 2 Sb at 2.95 to 3.04 Å and 2 Sr at 3.48 Å."], "on_the_method": {"known_error": "This sort of defect wasn't checked systematically, but donors' levels deeper than 0.1 eV were 0.4 eV from measured ones on average, and anion vacancies' 0.6 eV; formation energies were 0.5 eV off for Schottky and Frenkel pairs, nearly all in halides, and a like calculation of neutral oxygen vacancies was 0.8 eV off."}}, "run_times": {"this_property": ["Our DFT code, r²SCAN single point, 2 runs (10 atoms): 14 s (36 k-points) and 28 s (144 k-points) on 4 vCPUs (AMD EPYC).", "Our DFT code, r²SCAN single point with band energies, 2 runs (10 atoms, 36 k-points): 17 s (bands at 17 k-points) and 34 s (bands at 62 k-points) on 4 vCPUs (AMD EPYC).", "Our DFT code, HSE06 single point with band energies (10 atoms, 48 k-points, bands at 1 k-point): 2.0 min on 16 vCPUs (AMD EPYC).", "Our DFT code, r²SCAN single point with band energies (10 atoms, 48 k-points, bands at 4 k-points): 8 s on 4 vCPUs (AMD EPYC).", "Our DFT code, r²SCAN DFPT Γ-point phonons, permittivity and Born charges with their ground state (10 atoms, 80 k-points, 270-point k-mesh for the density and further k-points of its own for the field's response): 1.7 min on 16 vCPUs (AMD EPYC).", "pydefect, finite-size charge corrections, 12 runs: 2 s each on 4 vCPUs, summing to 24 s.", "Its runs, timed or not, include those on the perfect crystal, and any on an element, but not those behind its hull of competing phases."]}}